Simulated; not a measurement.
{"formula": "RbPSe6", "space_group": "Pca2_1", "property": "an insulator's band gap by Slater's half-occupation idea, a semilocal stand-in for GW", "method": {"name": "the DFT-1/2 method, starting from the crystal as relaxed in r²SCAN+rVV10", "program": "VASP 6.6.1; Quantum ESPRESSO 7.5 for the free atoms' tabulated potentials", "run_in": "PBEsol-1/2", "in_general": "Ferreira, Marques and Teles's method (2008) adds to PBEsol the change in an atom's potential on losing half an electron, cut off to give the widest gap. It is self-consistent, without spin–orbit coupling. Against Tran and Blaha's measured gaps (2017), ours average 0.3 eV too wide for 32 semiconductors (at worst 1.0), and too narrow for five wide-gap oxides (0.5), seven wide-gap halides (1.0), and copper(I) oxide and halides (0.9). Quantum ESPRESSO's atomic code gives that change in the potential, and VASP the levels. Our own scripts trim the change, add it to the PAW data, choose the shells and radii, and find the band edges.", "caveats": ["Its base functional and its rule for d shells were kept here partly because the alternatives overshot measured gaps further, and this crystal may have been among those compared."]}, "caution": "Some of these results are doubtful; see the notes after them.", "values": {"band_gap_in_PBEsol-1/2_in_eV": 1.93, "excess_of_the_least_direct_gap_over_the_band_gap_in_PBEsol-1/2_in_eV": 0.02}, "structure": {"cell": {"a": 11.792, "b": 6.852, "c": 11.414}, "sites": [["Rb", "4a", 0.1317, 0.185, 0], ["P", "4a", 0.1659, 0.7714, 0.3091], ["Se", "4a", 0.0833, 0.6735, 0.1348], ["Se", "4a", 0.1051, 0.2559, 0.6889], ["Se", "4a", 0.1246, 0.0749, 0.3384], ["Se", "4a", 0.1297, 0.9327, 0.6098], ["Se", "4a", 0.1354, 0.5629, 0.4477], ["Se", "4a", 0.1456, 0.7352, 0.7798]], "relaxed_in": "r²SCAN+rVV10", "starting_structure": "a measured one from the Crystallography Open Database"}, "notes_on_the_results": {"notes": ["Band gap in PBEsol-1/2, by VASP, on the structure that r²SCAN+rVV10 gave: 1.93 eV, indirect, from Γ to the zone-boundary point k = (0.5, 0, 0). At their nearest, the two edges' k-points lie 0.27 Å⁻¹ apart. The least direct gap is 1.95 eV, at a point near k = (0.37, 0.09, 0.05). Here k is in the reciprocal axes of the conventional cell.", "In plain PBEsol, the valence top's projection on the atoms' orbitals is 93% Se p. A quarter of an electron was taken from Se 4p, since its atoms are bonded to corrected atoms and share the hole with them.", "The radius was scanned on a coarser k-mesh, where plain PBEsol gives a gap of 1.82 eV. With Se 4p's potential cut off at 1.66, 1.94 and 2.27 Å, the gap is 1.91, 1.93 and 1.84 eV, so 1.84 Å was taken, at the peak of a curve through those.", "With the correction, the projection is 94% Se p at the valence top, and 83% Se p and 10% Se s at the conduction bottom. Both edges have much Se p in them. The correction lowers all of a shell's orbitals alike, so the method is unreliable for such a gap.", "Band gap in r²SCAN+rVV10 itself, by our DFT code in the ground state: 2.11 eV, indirect, from a point near k = (0.5, 0.09, 0.27) to the zone-boundary point k = (0.5, 0, 0)."], "on_the_method": {"caveats": ["With the correction, the projection is 94% Se p at the valence top, and 83% Se p and 10% Se s at the conduction bottom. Both edges have much Se p in them. The correction lowers all of a shell's orbitals alike, so the method is unreliable for such a gap."]}}, "run_times": {"this_calculation": ["VASP, PBEsol-1/2 ground state and band-edge search, with the coarser runs that choose the correction (32 atoms, 12 k-points): 35 min on 16 vCPUs (AMD EPYC)."]}}